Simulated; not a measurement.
{"formula": "NbFeSi", "space_group": "P2_1/m", "property": "Bader charges", "method": {"name": "r²SCAN, with Bader's analysis of the density", "program": "our DFT code", "known_error": "In our tests on over 100 crystals, our DFT code's and VASP's mean charges of an element differed by 0.01 e in the median, and by about 0.3 e at most, in perchlorates, where our DFT code's match a calculation with all the electrons."}, "notes": ["Sites are numbered by element in the order of the structure's list, and are given only where an element's atoms differ by 0.05 e or more.", "A Bader charge is not an oxidation state: in a salt it's usually smaller, and in an alloy it also counts how the atoms share the space.", "Our own script averages the atoms' charges, and gives any maximum of the density on a bond between two like atoms of a non-metal or metalloid to those atoms.", "Electrons between the atoms, as in an electride, count as an atom's unless the density has a maximum there.", "The remaining notes are on the crystal's structure and ground state.", "r²SCAN puts the magnetic metals Cr, Fe and Co too low in energy beside many of their compounds, so one that has been made can seem unstable, most of all where that element is among its competing phases.", "A non-collinear magnetic order, of which none was calculated, may be lower.", "r²SCAN can give a metal moments that are too large, or that the real one lacks, and can choose the wrong order."], "caution": "The crystal's structure or ground state is in some doubt; see the notes after the results.", "structure": {"cell": {"a": 6.433, "b": 3.502, "c": 11.047, "beta": 90.44}, "sites": [["Nb", "2e", 0.0292, 0.25, 0.2136], ["Nb", "2e", 0.5313, 0.25, 0.1169], ["Nb", "2e", 0.6451, 0.25, 0.418], ["Fe", "2e", 0.0084, 0.25, 0.5868], ["Fe", "2e", 0.1342, 0.25, 0.9556], ["Fe", "2e", 0.6384, 0.25, 0.7036], ["Si", "2e", 0.2384, 0.25, 0.4178], ["Si", "2e", 0.2677, 0.25, 0.7501], ["Si", "2e", 0.7632, 0.25, 0.9161]], "relaxed_in": "r²SCAN", "starting_structure": "a calculated one from the Alexandria database"}, "values": {"mean_charges_e": {"Nb": 1.06, "Fe": -0.12, "Si": -0.93}, "charges_of_unlike_sites_e": {"Nb1": 1.1, "Nb2": 1.03, "Nb3": 1.04, "Si1": -0.8, "Si2": -1.06, "Si3": -0.93}, "mean_basin_volumes_Å3": {"Nb": 13.9, "Fe": 12.2, "Si": 15.4}}, "ground_state": {"method": "r²SCAN", "program": "our DFT code", "energy_above_hull_meV_per_atom": 13, "magnetic_order": "antiferromagnetic"}, "notes_on_the_results": {"notes": ["The remaining notes are on the crystal's structure and ground state.", "The crystal lies 13 meV per atom above another structure of this formula, one from the Materials Project in space group Pnma."]}, "run_times": {"this_property": ["Our DFT code, r²SCAN single point with Bader charges (36 atoms, 168 k-points, spin-polarised): 2.8 min on 16 vCPUs (AMD EPYC)."]}}